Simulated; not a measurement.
{"formula": "Co2HfGa", "space_group": "Fm-3m", "property": "altermagnetism and spin splitting", "method": {"name": "r²SCAN", "program": "dft", "known_error": "Its classing of a given order agreed with a second analysis for all 137 antiferromagnets in our tests, so it is as sure as the calculated order and structure."}, "notes": ["The values leave out spin–orbit coupling.", "The remaining notes are on the crystal's structure and ground state.", "r²SCAN can give a metal moments that are too large, or that the real one lacks, and can choose the wrong order."], "caution": "The crystal's structure or ground state is in some doubt; see the notes after the results.", "structure": {"cell": {"a": 6.02}, "sites": [["Co", "8c", 0.25, 0.25, 0.25], ["Hf", "4a", 0, 0, 0], ["Ga", "4b", 0.5, 0.5, 0.5]], "relaxed_in": "r²SCAN", "starting_structure": "a calculated one from the Materials Project"}, "values": {"is_altermagnet": false, "largest_spin_moment_within_a_sphere_μB": 1.21}, "ground_state": {"method": "r²SCAN", "program": "dft", "energy_above_hull_meV_per_atom": 0, "magnetic_order": "antiferromagnetic"}, "notes_on_the_results": {"notes": ["In the calculated order, spins are opposed in 1/3 of the Co–Co pairs at 3.01 Å and in 2/3 at 4.26 Å. The real crystal's pattern can be another.", "It isn't an altermagnet, since a translation takes one spin's atoms to the other's, which makes the two spins' bands the same at every k-point. None of the orders that were searched is one.", "The remaining notes are on the crystal's structure and ground state.", "In its magnetic order, a distortion strains the crystal by up to 2.4%, which is averaged out in the structure that is given."]}}